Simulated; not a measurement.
{"formula": "Co3B", "space_group": "Pnma", "property": "dilute substitutional solute", "of": {"solute": "Pd"}, "method": {"name": "r²SCAN supercell, relaxed in a fixed cell and corrected for its strain", "program": "dft", "known_error": "In pure non-magnetic metals, plain r²SCAN missed 22 measured heats of solution by 0.13 eV on average and up to 0.5, 32 changes of volume by 0.6 Å³ and up to 3.8, with transition metals' the worst, and 18 bindings with a vacancy by 0.07 eV and up to 0.2, and all three heats at saturation were 0.3 to 0.7 eV too high; no compound was checked; no magnet was checked in this functional."}, "notes": ["One atom of Pd took the place of one of Co or B in a ferromagnetic supercell of 96 atoms that repeats every 9.4 Å, and the atoms were relaxed in the fixed cell. Each of three unlike sites was calculated.", "An element's sites are numbered in the order in which the structure lists them.", "The remaining notes are on the crystal's structure and ground state.", "r²SCAN puts the magnetic metals Cr, Fe and Co too low in energy beside many of their compounds, so one that has been made can seem unstable, most of all where that element is among its competing phases.", "r²SCAN can give a metal moments that are too large, or that the real one lacks, and can choose the wrong order."], "values": {"replaces": "Co", "site": ["Co", "4c", 0.0229, 0.25, 0.1345], "heat_of_solution_from_its_element_eV": 0.36, "chemical_potential_of_the_replaced_atom_for_that_heat_from_its_element_eV": 0.0, "heat_of_solution_at_saturation_eV": 0.53, "change_of_volume_Å3_per_solute_atom": 5.1, "solute_moment_μB": 0.1}, "structure": {"cell": {"a": 5.11, "b": 6.571, "c": 4.403}, "sites": [["Co", "4c", 0.0229, 0.25, 0.1345], ["Co", "8d", 0.1837, 0.0594, 0.6507], ["B", "4c", 0.3801, 0.25, 0.9392]], "relaxed_in": "r²SCAN", "starting_structure": "a measured one from the Crystallography Open Database"}, "ground_state": {"method": "r²SCAN", "program": "dft", "energy_above_hull_meV_per_atom": 36, "magnetic_order": "ferromagnetic"}, "notes_on_the_results": {"notes": ["Its heat of solution on Co1 is 0.36 eV, counted from fcc Pd (space group Fm-3m, ferromagnetic in r²SCAN, unlike the real metal; the moments lower that metal by about 10 meV per Pd atom). By these energies the host lies above a mixture of other phases, and so can't grow in equilibrium. The conditions that those would set stand in for its growth, with a chemical potential, counted from the element at 0 K, of 0.00 eV for Co. The heat would be 0.57 eV on Co2 and 3.50 eV on B. At saturation the heat on Co1 is 0.53 eV, with chemical potentials, counted from the elements at 0 K, of −0.16 eV for Pd and 0.00 eV for Co, in equilibrium with elemental Co, solid CoB from the Materials Project and solid Pd₄B from Alexandria. That heat depends on how stable solid Pd₄B really is, for which only a predicted structure was used. The higher the heat at saturation, the less dissolves. The host lies 36 meV per atom above its competing phases of other formulas, and is taken as level with them for the chemical potentials, which is a convention: setting them by the host and some of those phases could move a heat by many times that much.", "With the Pd on Co1, relaxing moves the nearest atoms: 2 B by 0.10 Å outwards. The Pd stays on the site, and as nearest neighbours has 2 B at 2.12 Å. By the cell's stress and the host's bulk modulus, each atom of Pd would swell the crystal by 5.1 Å³, or 55% of a mean atom's volume. For the fixed cell's strain, 0.01 eV has been taken off its energy there. The solute is set against the supercell relaxed without it, which lies 0.02 eV under the undistorted crystal. The Pd has a moment of 0.13 μB, along the host's. It changes the crystal's net moment by −0.97 μB.", "On Co2 the Pd would change the volume by +5.5 Å³, has a moment of 0.17 μB along the host's, and has 3 B at 2.12 to 2.34 Å and 3 Co at 2.51 Å. On B it would change the volume by +16.9 Å³, has a moment of 0.38 μB along the host's, and has 9 Co at 2.27 to 2.58 Å and 1 B at 2.61 Å.", "No site between the atoms was calculated. Each cell was relaxed again after the Pd had been pushed 0.3 Å off its place, so that no symmetry could hold it. That gained no more than 0.02 eV. A lower form may still have been missed. Zero-point motion and the entropy of vibrations are left out."]}, "run_times": {"this_property": ["Choice of a supercell: 1 s on 16 vCPUs (AMD EPYC).", "r²SCAN single point (16 atoms, 1,080 k-points, spin-polarised): 63 s on 16 vCPUs (AMD EPYC).", "r²SCAN single point, 8 runs (spin-polarised): from 40 s (16 atoms, 1,080 k-points) to 4.0 min (96 atoms, 18 k-points) on 16 vCPUs (AMD EPYC), summing to 24 min.", "r²SCAN single point, 6 runs (96 atoms, 180 k-points, spin-polarised): 11 to 26 min each on 32 vCPUs, summing to 1.9 h.", "r²SCAN relaxation in a fixed cell, 9 runs (96 atoms, 18 k-points, spin-polarised): from 3.6 min (5 steps) to 11 min (8 steps) on 16 vCPUs (AMD EPYC), summing to 62 min.", "Together these used 85 vCPU-hours.", "Its runs, timed or not, include those on the perfect crystal, but not any shared ones behind its elements' energies and its competing phases."]}}